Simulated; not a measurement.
{"formula": "SrFe2As2", "space_group": "I4/mmm", "property": "the electronic and static permittivities, Born charges and optical vibrations at Γ", "method": {"name": "the dielectric response, starting from the crystal as relaxed in HSEsol", "program": "Our DFT code and perhaps", "as_run": ["Our DFT code calculated the response to a field and the vibrations at Γ by perturbation theory in HSEsol, for the relaxed crystal, in its magnetic order and averaged over that order's domains. The force constants come from a coarser k-mesh than usual, on which soft polar vibrations come out too soft."], "in_general": "Perturbation theory gives the electronic permittivity and, except in most magnets, the Born charges. Where it can't take the ground state's functional, another stands in. Harmonic vibrations give the ions' part. Against measurements, r²SCAN's electronic permittivity was typically 5% off (HSE06's 2%), at worst 31% high or 66% low, and the top frequency 3%. Across 120 crystals, r²SCAN's static permittivity was typically 4% off below 20, and 21% above. Our DFT code gives the electrons' response and force constants. A repeat uses VASP. Our own scripts take slopes where runs give only forces or Berry phases, impose symmetry and sum rules, find the modes, and apply Gonze and Lee's formulas."}, "notes": ["Our DFT code calculated the response to a field and the vibrations at Γ by perturbation theory in HSEsol, for the relaxed crystal, in its magnetic order and averaged over that order's domains. The force constants come from a coarser k-mesh than usual, on which soft polar vibrations come out too soft."], "caution": "Some of these results are doubtful; see the notes after them.", "structure": {"cell": {"a": 3.948, "c": 12.78}, "sites": [["Sr", "2a", 0, 0, 0], ["Fe", "4d", 0, 0.5, 0.25], ["As", "4e", 0, 0, 0.3637]], "relaxed_in": "HSEsol", "starting_structure": "a measured one from the Crystallography Open Database"}, "values": {"electronic_permittivity": null, "static_permittivity": null, "refractive_index": null, "birefringence": null, "lowest_optical_vibration_at_Γ_in_cm⁻¹": null, "highest_vibration_at_Γ_without_the_longitudinal_shift_in_cm⁻¹": null, "highest_vibration_at_Γ_with_the_longitudinal_shift_in_cm⁻¹": null}, "notes_on_the_results": {"notes": ["This tool's values are printed only as calculated, and are too unsure to count as results. The response to a field didn't converge with the k-points of our usual mesh, and a run on a finer one gave no result.", "Electronic permittivity ε∞, with the ions held: 44.93 in the plane of a and b and 11.88 along c, with a mean of 33.91. Well below the gap and above the vibrations, the mean gives a refractive index of 5.823, and the birefringence is 3.257, with the lower index for a field along c.", "Born charges in e, as means over directions: Sr +4.22, Fe −1.91 (principal values −2.98, −2.98 and +0.21), As −0.20 (principal values −2.31, +0.86 and +0.86).", "Static permittivity, with the ions free and the cell held: 71.2 in the plane of a and b and 26.5 along c, with a mean of 56.3. Of the 22.4 that the ions add to the mean, 16.1 comes from the vibration at 87 cm⁻¹ (kinetic energy 72% Sr and 21% Fe) and 4.75 from that at 101 cm⁻¹ (74% Sr and 19% As). The polar vibrations' mean frequency, weighted by what each adds and taken over inverse squares, is 92 cm⁻¹.", "Optical vibrations at Γ, without the longitudinal shift, in cm⁻¹: 87* (×2), 101*, 124 (×2), 198, 199* (×2), 200, 254 (×2), 259*. Those marked * are infrared-active. The lowest one's kinetic energy is 72% Sr and 21% Fe, and the highest one's 61% Fe and 38% As. With the field that a long polar wave brings, the highest frequency in any direction is 265 cm⁻¹, and that vibration's kinetic energy is 56% Fe and 44% As."], "on_the_method": {"caveats": ["This tool's values are printed only as calculated, and are too unsure to count as results."]}}, "run_times": {"this_calculation": ["Our DFT code, HSEsol DFPT Γ-point phonons with their ground state (10 atoms, 3×3×3 k-mesh, spin-polarised): 18 min on 32 vCPUs (AMD EPYC).", "Our DFT code, HSEsol single point (10 atoms, 48 k-points, spin-polarised): 94 s on 16 vCPUs (AMD EPYC).", "Our DFT code, HSEsol DFPT permittivity and Born charges with their ground state (10 atoms, 48 k-points, spin-polarised): 31 min on 32 vCPUs (AMD EPYC).", "Our DFT code, HSEsol DFPT permittivity and Born charges with their ground state, unfinished (10 atoms, 216 k-points, spin-polarised): 10 h on 32 vCPUs (Intel Xeon).", "Together these used 347 vCPU-hours."]}}